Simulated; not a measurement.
{"material": "amorphous Si₆₀B₄₀ at 1.956 g/cm³", "family": "covalent amorphous films", "design": {"base": "B", "second": "Si", "second_percent": 60, "third": null, "third_percent": 0, "fourth": null, "fourth_percent": 0, "packing": 83}, "nominal_atomic_percent": {"B": 40.0, "Si": 60.0}, "method": "One cell of this glass, which learned potentials quenched from the melt and DFT then relaxed. One cell's values scatter about the glass's. Springs hindered gas molecules from forming while it was hot, and where there is Si they also hinder any O from bonding to C or H. The density is an input. So fast a quench leaves far more dangling bonds than a real film has, and the composition may really crystallise or unmix. VASP then calculated the cells in r²SCAN+rVV10 at one k-point, without spin. A cell counts as relaxed if no force is over 0.15 eV/Å. A learned potential proposes how the ions follow a strain or a field, and directions in which it slides are pinned. That can leave one cell's modulus a fifth too high. The moduli are Voigt's averages, an upper bound. Neighbours are counted within 0.4 Å of the sum of their covalent radii but not across four-membered rings, and their means are over the atoms other than hydrogen. The mean bond length averages each kind of bond's median, and leaves out bonds to hydrogen. The formation energy is from the elements' crystals and molecules, whose runs had their own cutoff and k-meshes, with no correction. The electrons' responses are plain r²SCAN's. The spectrum is of independent electrons on a finer mesh, with the empty bands raised by HSE06's shift. The index is at 633 nm, from ε∞ in a finite field, with that spectrum's dispersion. A defect's absorption can pull a cell's index below √ε∞.", "check_against_measurements": {"summary": "Against measurements on deposited films, at their measured densities, this method's mean error, and its root-mean-square error in a change, were: Young's modulus 15% high and 31% (9 cases, and 4 with no value); index 31% high and 76% (10 cases, and 7 with no value); dielectric constant κ 4% low and 23% (13 cases, and 1 with no value). Over amorphous materials of all sorts, they were 1% high and 2% for 50 bond lengths, and 1% high and 13% for 53 coordination numbers. The index did no better than predicting no change. No formation energy or thermal conductivity was compared.", "properties": {"Young's modulus": {"bar": "missed, with an error in a change of 31%, against a bar of 22% and 143% for predicting no change", "least_change_taken_as_resolved": "37%"}, "dielectric constant κ": {"bar": "missed, with an error in a change of 23%, against a bar of 15% and 40% for predicting no change", "least_change_taken_as_resolved": "27%"}, "mean bond length": {"bar": "missed, with an error in a change of 2.7% among films, against a bar of 2% and 22% for predicting no change", "least_change_taken_as_resolved": "4%"}, "mean coordination number": {"bar": "missed, with an error in a change of 13% (15% among films), against a bar of 10% and 69% for predicting no change", "least_change_taken_as_resolved": "17%"}}, "failed": {"refractive index": "an error in a change of 76%, against a bar of 3.5% and 18% for predicting no change"}}, "atoms_in_the_cell": {"B": 40, "Si": 60}, "density_g_per_cm3": 1.956, "youngs_modulus_gpa": 105.694, "mean_coordination": 4.46, "mean_bond_length_angstrom": 2.118, "formation_energy_ev_per_atom": 0.393, "pressure_gpa": -5.206, "bulk_modulus_gpa": 58.981, "shear_modulus_gpa": 43.99, "failures": [], "structure_from_the_learned_potential": {"cubic_cell_side_angstrom": 12.159, "positions_angstrom": {"B": [[7.552, 3.804, 3.639], [3.724, 1.465, 1.445], [6.83, 5.761, 11.716], [11.606, 2.254, 12.109], [5.607, 1.116, 11.759], [4.253, 4.839, 1.272], [7.713, 10.856, 4.693], [4.829, 0.241, 0.878], [7.255, 5.469, 2.959], [4.253, 3.158, 0.68], [10.794, 3.319, 4.919], [6.683, 10.801, 0.504], [8.077, 4.216, 2.028], [12.138, 2.084, 1.709], [3.641, 0.82, 11.891], [11.021, 5.34, 1.714], [4.151, 2.284, 11.091], [5.029, 10.665, 0.678], [8.661, 0.847, 1.839], [5.617, 5.567, 2.203], [7.027, 5.302, 1.23], [2.781, 2.266, 0.175], [0.826, 4.685, 0.759], [9.683, 4.167, 1.439], [11.716, 5.557, 0.048], [10.059, 5.29, 0.195], [12.126, 3.86, 11.491], [1.093, 2.857, 0.468], [0.836, 3.545, 2.123], [5.652, 2.775, 11.811], [9.318, 11.29, 1.802], [8.032, 10.134, 1.416], [8.026, 11.837, 0.72], [5.529, 5.875, 0.61], [5.889, 10.741, 11.05], [10.251, 3.521, 11.917], [6.948, 12.105, 11.427], [11.462, 4.521, 7.733], [11.894, 4.1, 6.072], [5.495, 1.925, 1.211]], "Si": [[2.532, 5.811, 0.742], [7.414, 2.28, 6.952], [11.998, 7.494, 11.754], [1.571, 7.878, 10.122], [8.905, 0.067, 3.783], [2.231, 3.43, 3.592], [5.378, 2.121, 5.705], [7.623, 10.645, 6.741], [0.893, 7.643, 7.859], [4.024, 0.345, 5.148], [3.983, 5.049, 3.37], [11.06, 6.496, 7.642], [9.47, 7.575, 9.157], [10.594, 1.052, 7.186], [7.589, 8.596, 8.02], [8.668, 0.603, 10.387], [2.741, 1.128, 3.237], [5.567, 5.316, 6.637], [6.148, 3.763, 8.41], [6.6, 9.006, 10.305], [3.29, 1.961, 6.901], [5.457, 8.536, 4.552], [3.093, 5.338, 6.893], [2.659, 4.613, 9.081], [10.081, 2.156, 1.327], [3.91, 11.219, 11.114], [1.758, 3.606, 5.889], [11.843, 6.099, 5.33], [3.43, 7.34, 4.025], [3.157, 6.291, 10.66], [8.416, 8.872, 11.962], [5.677, 10.768, 5.278], [12.136, 1.488, 8.873], [8.949, 2.976, 10.454], [0.39, 3.807, 9.414], [4.085, 2.764, 9.08], [8.462, 0.357, 7.963], [3.835, 9.055, 0.587], [0.366, 0.493, 2.917], [11.977, 10.774, 11.544], [11.122, 3.615, 2.941], [7.527, 9.329, 3.317], [8.784, 3.185, 5.106], [10.826, 1.201, 4.769], [5.767, 4.109, 4.578], [1.853, 7.049, 5.821], [6.836, 3.994, 10.722], [2.042, 9.876, 11.118], [11.386, 10.803, 1.718], [10.462, 9.008, 10.819], [2.301, 7.879, 1.986], [8.281, 7.08, 3.837], [12.102, 8.455, 1.891], [10.839, 6.769, 3.206], [8.665, 6.543, 11.492], [5.161, 7.34, 11.308], [11.139, 0.694, 10.829], [10.224, 3.126, 8.4], [7.198, 2.266, 2.211], [6.859, 7.274, 6.065]]}}, "structure_relaxed_by_dft": {"cubic_cell_side_angstrom": 12.159, "positions_angstrom": {"B": [[7.56, 3.806, 3.651], [3.73, 1.408, 1.444], [6.971, 5.709, 11.709], [11.577, 2.23, 12.136], [5.674, 1.177, 11.734], [4.233, 4.81, 1.268], [7.909, 10.782, 4.757], [4.997, 0.326, 0.916], [7.193, 5.44, 2.983], [4.248, 3.175, 0.658], [10.783, 3.293, 4.901], [6.523, 11.078, 0.529], [8.1, 4.301, 2.014], [12.112, 2.055, 1.731], [3.73, 0.742, 11.934], [11.131, 5.286, 1.719], [4.096, 2.331, 11.124], [4.923, 10.696, 0.53], [8.641, 0.864, 1.897], [5.542, 5.685, 2.143], [6.939, 5.261, 1.266], [2.788, 2.218, 0.211], [0.843, 4.68, 0.761], [9.696, 4.17, 1.408], [11.77, 5.624, 0.096], [10.149, 5.241, 0.128], [12.033, 3.865, 11.531], [1.094, 2.82, 0.52], [0.842, 3.517, 2.148], [5.618, 2.819, 11.76], [9.282, 11.295, 1.865], [7.891, 10.168, 1.406], [7.985, 11.856, 0.788], [5.65, 6.095, 0.59], [5.887, 10.719, 11.068], [10.206, 3.442, 11.959], [6.922, 0.006, 11.361], [11.363, 4.517, 7.608], [11.944, 4.067, 6.016], [5.543, 1.958, 1.192]], "Si": [[2.539, 5.783, 0.723], [7.391, 2.289, 6.933], [11.989, 7.548, 11.778], [1.538, 7.879, 10.135], [8.978, 0.032, 3.821], [2.268, 3.371, 3.579], [5.362, 2.085, 5.692], [7.713, 10.624, 6.754], [0.989, 7.485, 7.874], [4.099, 0.281, 5.05], [4.015, 5.068, 3.369], [11.043, 6.49, 7.644], [9.522, 7.619, 9.177], [10.684, 0.979, 7.189], [7.589, 8.585, 8.078], [8.665, 0.614, 10.368], [2.765, 1.056, 3.194], [5.525, 5.301, 6.635], [6.083, 3.753, 8.402], [6.618, 8.982, 10.335], [3.327, 1.916, 6.894], [5.473, 8.439, 4.641], [3.039, 5.376, 6.857], [2.596, 4.636, 9.044], [10.069, 2.153, 1.401], [3.865, 11.249, 10.905], [1.784, 3.564, 5.873], [11.845, 6.065, 5.33], [3.455, 7.346, 3.982], [3.127, 6.29, 10.649], [8.401, 8.871, 11.979], [5.743, 10.669, 5.288], [0.012, 1.431, 8.912], [8.927, 2.971, 10.46], [0.382, 3.732, 9.494], [4.015, 2.752, 9.097], [8.487, 0.388, 7.943], [3.723, 9.104, 0.464], [0.362, 0.467, 2.946], [11.963, 10.804, 11.544], [11.134, 3.606, 2.954], [7.454, 9.42, 3.327], [8.793, 3.225, 5.12], [10.885, 1.17, 4.79], [5.753, 4.061, 4.586], [1.833, 7.118, 5.751], [6.82, 4.001, 10.679], [2.0, 9.936, 10.977], [11.372, 10.811, 1.733], [10.452, 9.051, 10.858], [2.304, 7.881, 1.956], [8.146, 7.07, 3.922], [12.119, 8.472, 1.907], [10.859, 6.766, 3.185], [8.751, 6.57, 11.456], [5.071, 7.438, 11.309], [11.107, 0.692, 10.848], [10.294, 3.105, 8.482], [7.18, 2.322, 2.25], [6.862, 7.231, 6.161]]}}, "run_times": ["melt and quenches on learned NEPs in LAMMPS, and an anneal on PET-MAD-S 1.6, 6 runs (100 atoms): 3,287 to 5,472 s each on 4 vCPUs (AMD EPYC).", "r²SCAN+rVV10 relaxation in VASP, 3 runs (100 atoms): 331 to 1,174 s each on 16 vCPUs (AMD EPYC, Intel Xeon).", "r²SCAN response to a field in VASP (100 atoms): 1,554 s on 16 vCPUs (AMD EPYC).", "r²SCAN+rVV10 force constants in VASP (100 atoms): 387 s on 16 vCPUs (Intel Xeon).", "r²SCAN+rVV10 elastic constants in VASP, 3 runs (100 atoms): 692 to 1,141 s each on 16 vCPUs (AMD EPYC, Intel Xeon).", "HSE06 levels in VASP, 2 runs (100 atoms): 93 to 118 s each on 16 vCPUs (AMD EPYC, Intel Xeon).", "r²SCAN optical spectrum in VASP, 2 runs (100 atoms): 405 to 450 s each on 16 vCPUs (AMD EPYC).", "r²SCAN response to a field in VASP, with no result: 249 s on 16 vCPUs (AMD EPYC)."]}